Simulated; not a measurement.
{"formula": "ZnHfTeO6", "space_group": "P-31c", "property": "spin–orbit splittings at the band edges", "method": {"name": "r²SCAN with spin–orbit coupling", "program": "dft", "known_error": "In our tests on 11 semiconductors with no atom heavier than tellurium, r²SCAN's split-off energies were typically 5% under the measured ones (in Carrier and Wei, arXiv:cond-mat/0403409), while its gaps are usually too narrow, and its spin splittings have had only one test against measurement (Sakano et al., arXiv:1205.3005)."}, "notes": ["The bands, and so the gap, were made self-consistent with spin–orbit coupling, with no atom moved.", "The crystal has an inversion, which with time reversal keeps every level twofold, so no band's spins are split.", "Coordinates of k are in the reciprocal axes of the conventional cell.", "The remaining notes are on the crystal's structure and ground state.", "The gap in r²SCAN is typically 20 to 30% too narrow, by our tests."], "structure": {"cell": {"a": 5.261, "c": 8.89}, "sites": [["Zn", "2b", 0, 0, 0], ["Hf", "2c", "1/3", "2/3", 0.25], ["Te", "2d", "2/3", "1/3", 0.25], ["O", "12i", 0.0223, 0.362, 0.6315]], "relaxed_in": "r²SCAN", "starting_structure": "a calculated one from the Alexandria database"}, "values": {"r²SCAN_gap_without_the_coupling_eV": 2.96, "r²SCAN_gap_with_the_coupling_eV": 2.96, "valence_top_at": "near k = (0.47, −0.22, 0.32)", "conduction_bottom_at": "Γ", "valence_spin_splitting_meV": 0, "valence_spin_splitting_coefficient_α_eV_Å": 0, "conduction_spin_splitting_meV": 0, "conduction_spin_splitting_coefficient_α_eV_Å": 0}, "ground_state": {"method": "r²SCAN", "program": "dft", "energy_above_hull_meV_per_atom": 149, "magnetic_order": "none"}, "notes_on_the_results": {"notes": ["Without the coupling, neither edge is a threefold level that lies clear of the other bands, so no split-off energy is given.", "The remaining notes are on the crystal's structure and ground state.", "The crystal lies 149 meV per atom above another structure of this formula, one from our own calculations in space group P321."]}, "run_times": {"this_property": ["r²SCAN+SOC single point with band energies (18 atoms, 48 k-points, with a search for the band edges over many further k-points): 15 s on 16 vCPUs (AMD EPYC)."]}}